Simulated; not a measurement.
{"formula": "V2AlSb3", "space_group": "P-4m2", "property": "plasma frequency and Fermi velocity", "method": {"name": "r²SCAN", "program": "The DFT code and BoltzTraP2 26.3.1", "known_error": "In our tests on 28 metals, its plasma frequencies missed the measured ones by 13% in the median and were mostly too high, most of all in the magnets Fe and FeSn, at 1.7 and 2.6 times the measured."}, "notes": ["BoltzTraP2 interpolated the bands from 729 irreducible k-points. The sums over the Fermi surface are at 300 K, without spin–orbit coupling. The plasma frequency is Drude's, unscreened. All electrons are taken to have one mean free path λ, which isn't calculated. Correlations that make electrons heavier are left out.", "These are the figures of the magnetic order that is given, and can change much with that order."], "caution": "Some of these results are doubtful; see the notes after them.", "values": {"plasma_frequency_eV": 1.24, "rms_fermi_velocity_1e5_m_per_s": 2.38, "resistivity_times_mean_free_path_1e-16_ohm_m2": 81.1, "lowest_plasma_frequency_eV": 1.13, "highest_plasma_frequency_eV": 1.3, "resistivity_times_mean_free_path_along_best_axis_1e-16_ohm_m2": 75.1, "resistivity_times_mean_free_path_along_worst_axis_1e-16_ohm_m2": 96.4}, "structure": {"cell": {"a": 3.76, "c": 7.957}, "sites": [["V", "2g", 0, 0.5, 0.2541], ["Al", "1a", 0, 0, 0], ["Sb", "1b", 0.5, 0.5, 0], ["Sb", "2g", 0, 0.5, 0.6163]], "relaxed_in": "r²SCAN", "starting_structure": "a calculated one from the Alexandria database"}, "ground_state": {"method": "r²SCAN", "program": "dft", "energy_above_hull_meV_per_atom": 169, "magnetic_order": "antiferromagnetic", "kind_of_order_is_decided_in_this_method": false}, "notes_on_the_results": {"notes": ["The plasma frequency is 1.30 eV in the ab plane and 1.13 along c, with a root mean square of 1.24. On their own k-mesh, these sums have 0.20 states per eV and atom at the Fermi level.", "The resistivity times λ is 75.1 × 10⁻¹⁶ Ω m² in the ab plane and 96.4 along c, with a harmonic mean of 81.1.", "In this method it has few carriers, whose number rests on a slight overlap of the bands, so these figures are only rough.", "The remaining notes are on the crystal's structure and ground state.", "The magnetic order is undecided, since the lowest states are too close to rank with confidence. Only some starts reach its moments, and DFT often gives such a metal moments that the real one lacks, so this one's may not be real."]}, "run_times": {"this_property": ["r²SCAN single point with band energies, 5 runs (6 atoms, 784 k-points, spin-polarised): from 15 s (bands at 320 k-points) to 28 s (bands at 729 k-points) on 16 vCPUs, summing to 1.7 min.", "BoltzTraP2, band interpolation and Boltzmann transport, 3 runs (6 atoms, 10 bands): from 4 s (123 irreducible k-points) to 5 s (729 irreducible k-points) on 4 vCPUs (Intel Xeon), summing to 13 s.", "Together these used 28 vCPU-minutes."]}}